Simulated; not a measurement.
{"formula": "SrRhPdGe2", "space_group": "P4/nmm", "property": "electric field gradients and quadrupole couplings", "method": {"name": "r²SCAN", "program": "our DFT code", "known_error": "In our tests on 74 crystals, 83 quadrupole couplings of various elements lay typically 10% from the measured ones, and within 25% four times in five, though small ones can be far off."}, "notes": ["The gradients are for atoms at rest. Vzz is the tensor's principal value of largest size. A coupling is the size of eQVzz/h, for the isotope's tabulated quadrupole moment Q (Stone, IAEA, INDC(NDS)-0833, 2021). A site's number counts its element's sites in the structure's order.", "The gradient at Pd is what is left of large parts that cancel. In our repeats of gradients over 0.3 × 10²¹ V/m² that passed our other checks, our DFT code's and VASP's sizes differed by over a quarter at 3 of 36 sites of Pd and 12 of 55 of Pt."], "caution": "Some of these results are doubtful; see the notes after them.", "structure": {"origin_choice": 2, "cell": {"a": 4.264, "c": 10.579}, "sites": [["Sr", "2c", 0.25, 0.25, 0.2506], ["Rh", "2a", 0.75, 0.25, 0], ["Pd", "2c", 0.25, 0.25, 0.6335], ["Ge", "2b", 0.75, 0.25, 0.5], ["Ge", "2c", 0.25, 0.25, 0.8811]], "relaxed_in": "r²SCAN", "starting_structure": "a calculated one from the Open Quantum Materials Database"}, "values": {"sites": {"Sr": {"Vzz_1e21_V_per_m2": 0.17, "asymmetry": 0.0, "isotope": "87Sr", "quadrupole_coupling_size_MHz": 1.25, "highest_NQR_line_MHz": 0.209}, "Rh": {"Vzz_1e21_V_per_m2": 1.07, "asymmetry": 0.0}, "Pd": {"Vzz_1e21_V_per_m2": -3.74, "asymmetry": 0.0, "isotope": "105Pd", "quadrupole_coupling_size_MHz": 59.7, "highest_NQR_line_MHz": 17.9}, "Ge1": {"Vzz_1e21_V_per_m2": -11.5, "asymmetry": 0.0, "Vzz_axis": "along c", "isotope": "73Ge", "quadrupole_coupling_size_MHz": 54.5, "highest_NQR_line_MHz": 9.09}, "Ge2": {"Vzz_1e21_V_per_m2": -2.43, "asymmetry": 0.0, "Vzz_axis": "along c (towards a neighbouring Pd)", "isotope": "73Ge", "quadrupole_coupling_size_MHz": 11.5, "highest_NQR_line_MHz": 1.92}}}, "ground_state": {"method": "r²SCAN", "program": "our DFT code", "energy_above_hull_meV_per_atom": 30, "magnetic_order": "none"}, "notes_on_the_results": {"notes": ["By Löwdin's projections, Ge1's p orbital along the axis of Vzz holds 1.09 electrons, and the two across it 0.83 each on average; Ge2's p orbital along the axis of Vzz holds 1.00 electrons, and the two across it 0.93 each on average. These counts move charge from anions to cations, so they compare only between sites with like neighbours, and to about 0.03 electron. In our tests such counts followed large changes of a gradient, but not always those of about 10%.", "At Sr, Rh and Pd, a coarser mesh of k-points may change the gradient by up to a quarter, or by 0.04 × 10²¹ V/m² where it is small."]}, "run_times": {"this_property": ["Our DFT code, r²SCAN single point with electric field gradients (10 atoms, 2,000 k-points): 18 s on 16 vCPUs (AMD EPYC).", "Our DFT code, r²SCAN single point with electric field gradients (10 atoms, 968 k-points): 31 s on 4 vCPUs (AMD EPYC).", "Our DFT code, r²SCAN single point (10 atoms, 432 k-points): 29 s on 4 vCPUs (AMD EPYC).", "Together these used 8.8 vCPU-minutes."]}}